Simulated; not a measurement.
{"formula": "MgBeTe2", "space_group": "Pmn2_1", "property": "piezoelectric response", "method": {"name": "r²SCAN+rVV10, from the Berry phases and stresses of strained cells, the Born charges and the vibrations at Γ, at 0 K, with the response to a field in r²SCAN", "program": "dft", "known_error": "In our tests of r²SCAN on three crystals like wurtzite, d₃₃ was 2 to 20% from the measured one, and a soft crystal's coefficients, or those whose electrons' and atoms' parts largely cancel, can be much further off."}, "notes": ["The coefficients are the independent ones of one domain, in Voigt's notation, with x along a and y in the plane of a and b. e is for a held strain, and d for a free crystal. Both change sign in the inverted crystal.", "The values leave out spin–orbit coupling.", "The remaining notes are on the crystal's structure and ground state.", "The gap in r²SCAN+rVV10 is typically 20 to 30% too narrow, by our tests.", "With spin–orbit coupling a gap in r²SCAN+rVV10 is usually too narrow, so it needn't be nearer the real one than the gap without."], "values": {"largest_longitudinal_e_C_per_m2": 0.1, "largest_longitudinal_d_pC_per_N": 2.4, "largest_shear_d_pC_per_N": 2.7, "size_of_hydrostatic_d_pC_per_N": 0.7, "largest_longitudinal_g_mV_m_per_N": 34.6, "largest_thickness_coupling_k2_percent": 0.2, "largest_shear_thickness_coupling_k2_percent": 0.2, "largest_clamped_film_e31f_C_per_m2": 0.07, "largest_harvesting_figure_GPa": 0.06, "e_C_per_m2": {"e15": -0.03, "e24": 0.02, "e31": 0.01, "e32": -0.01, "e33": -0.1}, "d_pC_per_N": {"d15": -1.0, "d24": 0.8, "d31": 0.8, "d32": 0.9, "d33": -2.4}, "elastic_constants_GPa": {"C11": 79.1, "C12": 21.6, "C13": 32.1, "C22": 89.3, "C23": 42.8, "C33": 68.3, "C44": 30.4, "C55": 28.2, "C66": 14.1}}, "structure": {"cell": {"a": 4.21, "b": 8.663, "c": 6.021}, "sites": [["Mg", "2a", 0, 0.1397, 0], ["Be", "2a", 0, 0.6099, 0.0027], ["Te", "2a", 0, 0.3987, 0.2755], ["Te", "2a", 0, 0.8535, 0.2079]], "relaxed_in": "r²SCAN+rVV10", "starting_structure": "a calculated one from the Alexandria database"}, "ground_state": {"method": "r²SCAN+rVV10", "program": "dft", "energy_above_hull_meV_per_atom": 49, "magnetic_order": "none"}, "notes_on_the_results": {"notes": ["The longitudinal e is largest in size along c, at −0.10 C/m². Of that, +0.01 comes from the electrons with the atoms held, and −0.11 from the atoms' shifts, to which the vibration at 268 cm⁻¹ (86% Mg and 13% Te, by kinetic energy) gives −0.09.", "A plate's most nearly longitudinal thickness vibration has a coupling k² of up to 0.2%, with the plate's normal along c. Along it, the static permittivity with the cell held is 7.8, and the stiffness against stretching is 68 GPa. A shear thickness vibration's k² is up to 0.2%, with the normal along (x, y, z) = (0.00, 0.50, 0.87). Its motion is along (x, y, z) = (0.00, 0.78, −0.62), with an e of 0.05 C/m² in size and a stiffness at zero field of 19.6 GPa. The static permittivity along that normal is 7.9.", "In a film that its substrate holds in the plane, the transverse coefficient e₃₁,f, which is the charge on its faces for a stretch in the plane, is up to 0.07 C/m² in size, with the film's normal along (x, y, z) = (0.00, 0.81, 0.58). With that normal, e₃₁,f is −0.07 C/m² for a stretch along (x, y, z) = (0.00, −0.58, 0.81), against +0.01 for one across that. Of the −0.07, +0.46 comes from the electrons with the atoms held, and −0.53 from the atoms' shifts. The harvesting figure e₃₁,f²/ε is up to 0.06 GPa, with the normal along (x, y, z) = (0.00, 0.81, 0.58), where the film's relative permittivity is 8.0.", "In size, the largest longitudinal d is 2.4 pC/N, along c. The largest voltage coefficient g of a plate with electrodes on its faces, which is d over the free crystal's permittivity, both along its normal, is 34.6 mV m/N, along c. The largest shear coefficient of any cut is 2.7 pC/N in size, with the field along (x, y, z) = (0.00, 0.55, 0.84), and the shear in a plane that contains the field. The hydrostatic coefficient, which is the polarisation that an equal pressure on all sides gives, is 0.7 pC/N in size. For a field along the polar axis, in whichever sense gives the larger result, the least of the three principal strain coefficients is −0.9 pC/N."]}, "run_times": {"this_property": ["r²SCAN+rVV10 finite-difference Γ-point phonons with their ground state (8 atoms, 80 k-points): 45 s on 16 vCPUs (AMD EPYC).", "r²SCAN DFPT permittivity and Born charges with their ground state (8 atoms, 80 k-points, further k-points of its own for the field's response): 32 s on 16 vCPUs (AMD EPYC).", "r²SCAN+rVV10 single point with Berry-phase polarisation, 7 runs (8 atoms, 72 k-points): 13 to 16 s each on 4 vCPUs (AMD EPYC), summing to 1.7 min.", "Together these used 27 vCPU-minutes."]}}